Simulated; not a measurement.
{"formula": "Ta2Au", "space_group": "P4_2/mnm", "property": "surface energy and work function", "of": {"face": "(0 0 1)", "termination": "half a plane of Ta, with Ta6Au5 at 1.30 Å beneath it as cut"}, "method": {"name": "r²SCAN on a slab", "program": "dft", "known_error": "In our r²SCAN tests, work functions were 0.2 eV too low on average and up to 0.7 (37 faces of 16 crystals), and five elements' mean surface energies within 21% of measurement; compounds' are untested."}, "notes": ["The surface stress is rough: in our test on one face of a metal, it went from 0.8 to 1.9 N/m with the mesh and the thickness.", "The cut leaves half of one plane on each side, and a face that ends in a whole plane can have very different values.", "The cut breaks 31.6 Ta–Au (2.82 to 3.10 Å) and 23.7 Ta–Ta (2.60 to 3.29 Å) bonds per nm², for the two new faces together.", "The slab is bare and stoichiometric. A learned potential (PET-OMat) chose its cut and starting positions, from which r²SCAN relaxed it. A reconstruction may have been missed, and no other thickness was tried.", "The values leave out spin–orbit coupling.", "The remaining notes are on the crystal's structure and ground state.", "A real form can lie above another if it is made at high pressure or temperature. DFT can also misrank two forms, as r²SCAN puts rutile above anatase, and hcp Co above bcc."], "structure": {"cell": {"a": 10.057, "c": 5.2}, "sites": [["Ta", "4f", 0.3957, 0.3957, 0], ["Ta", "8i", 0.1288, 0.4647, 0], ["Ta", "8j", 0.1828, 0.1828, 0.2499], ["Au", "2a", 0, 0, 0], ["Au", "8i", 0.0639, 0.7326, 0]], "relaxed_in": "r²SCAN", "starting_structure": "a calculated one from the Materials Project", "slab": {"atoms": 60, "thickness_A": 10.4, "surface_cell": {"a": 10.06, "b": 10.06, "gamma": 90.0}}}, "values": {"surface_energy_J_per_m2": 2.44, "work_function_eV": 4.27, "tensile_surface_stress_averaged_over_directions_N_per_m": 3.0, "outer_atoms_move_out_from_slab_middle_A": {"Ta": -0.25}}, "ground_state": {"method": "r²SCAN", "program": "dft", "energy_above_hull_meV_per_atom": 71, "magnetic_order": "none"}, "notes_on_the_results": {"notes": ["Another cut of this face gives 2.49 J/m², as the mean of its two sides.", "The remaining notes are on the crystal's structure and ground state.", "Another structure of this formula, one from OQMD in space group Fmmm, lies 38 meV per atom below the crystal."]}, "run_times": {"this_property": ["The learned potential PET-OMat, first guess at the structure, which DFT may not use (30 atoms): 12 s on 4 vCPUs (AMD EPYC).", "The learned potential PET-OMat, screening and relaxations of candidate slabs, 4 runs: from 38 s (at most 112 atoms, 1 face) to 2.6 min (at most 112 atoms, 8 faces) on 16 vCPUs, summing to 6.8 min.", "r²SCAN relaxation in a fixed cell (60 atoms, 21 k-points, cell with vacuum, 6 steps): 6 s on one H100 GPU.", "r²SCAN relaxation in a fixed cell, 2 runs (60 atoms, cell with vacuum): 92 s (16 k-points, 8 steps) and 3.1 min (21 k-points, 7 steps) on 16 vCPUs (AMD EPYC).", "r²SCAN single point, 5 runs: from 3.5 min (30 atoms, 468 k-points) to 4.6 min (30 atoms, 462 k-points) on 4 vCPUs, summing to 21 min.", "r²SCAN single point (60 atoms, 44 k-points, cell with vacuum): 7 s on one H100 GPU.", "r²SCAN relaxation in a fixed cell, 2 runs (60 atoms, cell with vacuum): 48 s (16 k-points, 6 steps) and 9.8 min (28 k-points, 8 steps) on 16 vCPUs.", "r²SCAN single point, 2 runs (60 atoms, cell with vacuum): 3.0 min (36 k-points) and 6.8 min (66 k-points) on 16 vCPUs (Intel Xeon).", "Together these used 9.9 vCPU-hours and 13 s of an H100.", "These runs were for 5 cuts of its faces together."]}}